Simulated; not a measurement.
{"formula": "Li3Sc3HfSe8", "space_group": "R-3m", "property": "spin–orbit splittings at the band edges", "method": {"name": "r²SCAN with spin–orbit coupling", "program": "dft", "known_error": "In our tests on 11 semiconductors with no atom heavier than tellurium, r²SCAN's split-off energies were typically 5% under the measured ones (in Carrier and Wei, arXiv:cond-mat/0403409), while its gaps are usually too narrow, and its spin splittings have had only one test against measurement (Sakano et al., arXiv:1205.3005)."}, "notes": ["The bands, and so the gap, were made self-consistent with spin–orbit coupling, with no atom moved.", "The crystal has an inversion, which with time reversal keeps every level twofold, so no band's spins are split.", "The remaining notes are on the crystal's structure and ground state.", "The gap in r²SCAN is typically 20 to 30% too narrow, by our tests.", "With spin–orbit coupling a gap in r²SCAN is usually too narrow, so it needn't be nearer the real one than the gap without."], "values": {"r²SCAN_gap_without_the_coupling_eV": 1.29, "r²SCAN_gap_with_the_coupling_eV": 1.12, "valence_top_at": "Γ", "conduction_bottom_at": "Γ", "valence_split_off_energy_eV": 0.46, "valence_spin_splitting_meV": 0, "valence_spin_splitting_coefficient_α_eV_Å": 0, "conduction_split_off_energy_eV": 0.059, "conduction_spin_splitting_meV": 0, "conduction_spin_splitting_coefficient_α_eV_Å": 0}, "structure": {"cell": {"a": 7.69, "c": 19.313}, "sites": [["Li", "9d", 0.5, 0, 0.5], ["Sc", "9e", 0.5, 0, 0], ["Hf", "3a", 0, 0, 0], ["Se", "6c", 0, 0, 0.2531], ["Se", "18h", 0.165, 0.835, 0.0795]], "relaxed_in": "r²SCAN", "starting_structure": "a calculated one from the Alexandria database"}, "ground_state": {"method": "r²SCAN", "program": "dft", "energy_above_hull_meV_per_atom": 1, "magnetic_order": "none"}, "notes_on_the_results": {"notes": ["Without the coupling, the valence edge at Γ has three levels within 179 meV. With it, the second pair of levels there lies 109 meV lower than the first, and the third 543 meV lower. That fits one threefold level which the crystal field has split, with a split-off energy of 463 meV, though the levels' orbitals weren't examined.", "Without the coupling, the conduction edge at Γ has three levels within 55 meV. With it, the second pair of levels there lies 65 meV higher than the first, and the third 90 meV higher. That fits one threefold level which the crystal field has split, with a split-off energy of 59 meV, though the levels' orbitals weren't examined."]}, "run_times": {"this_property": ["r²SCAN+SOC single point with band energies (15 atoms, 3×3×3 k-mesh, with a search for the band edges over many further k-points): 13 s on 16 vCPUs (Intel Xeon)."]}}